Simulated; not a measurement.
{"formula": "PbUF6", "space_group": "Fm-3m", "property": "electric field gradients and quadrupole couplings", "method": {"name": "r²SCAN+U (U = 1 eV on uranium)", "program": "dft", "known_error": "In our tests on 74 crystals, none a known magnet or with a U, 83 quadrupole couplings lay typically 10% from the measured ones, but small ones can be far off, and in four salts with nearly degenerate d orbitals Fe's Mössbauer splittings were mostly 1.6 to 3 times too large."}, "notes": ["The gradients are for atoms at rest. Vzz is the tensor's principal value of largest size.", "Spin–orbit coupling is left out, which can move the gradients at and beside Pb and U. In our tests it moved some heavy elements' by next to nothing, and Bi's in Bi₂Se₃ by over half.", "We haven't compared a gradient at Pb with measurement, so the known error doesn't cover it.", "The gradients are those of the magnetic state, whose order, uneven filling of the orbitals or slight distortion can give a site a gradient or an asymmetry that the structure's symmetry forbids. Where it makes a site's atoms differ, the largest is given.", "The remaining notes are on the crystal's structure and ground state.", "The ground state's moments on uranium are the spins alone, without the orbital moments that spin–orbit coupling brings. The real moments on uranium, and their order, may be quite different, or they may vanish.", "In our tests on UO₂, CeO₂ and CeF₃, the gap in r²SCAN+U was about 1 to 3 eV too narrow (against the measured gaps in Chen and Kaltsoyannis, J. Phys. Chem. C 126, 11426, 2022; Lukens et al., Chemical Science, 2023; and Itoh et al., Journal of Luminescence, 2009).", "With spin–orbit coupling a gap in r²SCAN+U is usually too narrow, so it needn't be nearer the real one than the gap without.", "r²SCAN+U can choose the wrong magnetic order, or give one to a crystal that really has none."], "caution": "The crystal's structure or ground state is in some doubt; see the notes after the results.", "values": {"sites": {"Pb": {"Vzz_1e21_V_per_m2": -0.74, "asymmetry": 0.0}, "U": {"Vzz_1e21_V_per_m2": null}, "F": {"Vzz_1e21_V_per_m2": 4.9, "asymmetry": 0.09, "Vzz_axis": "along ⟨100⟩ (towards a neighbouring U)"}}}, "structure": {"cell": {"a": 9.288}, "sites": [["Pb", "4a", 0, 0, 0], ["U", "4b", 0.5, 0.5, 0.5], ["F", "24e", 0.2643, 0, 0]], "relaxed_in": "r²SCAN+U (U = 1 eV on uranium)", "starting_structure": "a calculated one, made by putting other elements into a structure from the Materials Project or the Crystallography Open Database and relaxing it with the learned potential PET-OMat"}, "ground_state": {"method": "r²SCAN+U", "program": "dft", "energy_above_hull_meV_per_atom": 99, "magnetic_order": "ferromagnetic", "kind_of_order_is_decided_in_this_method": false}, "notes_on_the_results": {"notes": ["In 10²¹ V/m², Vzz comes out as +0.75 (asymmetry 0.00) at U. That isn't given as a value, since the f shell may be partly filled, and this calculation can't be relied on for which of its orbitals are filled.", "Among the atoms of F, Vzz lies along 3 different directions.", "By Löwdin's projections, F's p orbital along the axis of Vzz holds 1.79 electrons, and the two across it 1.89 each on average. These counts move charge from anions to cations, so they compare only between sites with like neighbours, and to about 0.03 electron. In our tests an imbalance of under 0.2 electron followed the gradient poorly.", "The remaining notes are on the crystal's structure and ground state.", "The crystal lies 99 meV per atom above another structure of this formula, one built by analogy with a form of PbZrF₆, in space group Cmme.", "The magnetic order is undecided, since the lowest states are too close to rank with confidence.", "The gap depends on the order: in r²SCAN+U and on the same k-points, another state, with opposed spins and no net moment, has a gap that is 0.08 eV wider.", "An order of the f orbitals strains the crystal by up to 2.1% and shifts atoms by up to 0.01 Å, which is averaged out in the structure that is given.", "The electrons with a U may settle in several states, and this is the lowest that a search found in this cell. An order of f orbitals can distort a crystal far more here than it really does."]}, "run_times": {"this_property": ["r²SCAN+U single point with electric field gradients (8 atoms, 6×6×6 k-mesh, spin-polarised): 40 s on 4 vCPUs (Intel Xeon).", "r²SCAN+U single point (8 atoms, 6×6×6 k-mesh, spin-polarised): 89 s on 4 vCPUs (Intel Xeon).", "Together these used 8.6 vCPU-minutes."]}}